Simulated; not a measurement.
{"material": "Ba(110) on Ni₂Si(101) (Co₂Si structure)", "family": "metal films on silicides and a germanide", "design": {"metal": "Ba(110)", "substrate": "Ni2Si(101)"}, "interface": "Ba(110) on Ni₂Si(101) (Co₂Si structure)", "metal_structure": "bcc", "model": "A clean film on a clean face, at 0 K. It is strained to a common cell with at least six of its atoms to a layer, and never to a smaller one or a multiple of that, even where the two lattices match, so it usually meets the face at many different sites. The work of adhesion is the work to part them, or twice the metal's surface energy if that is less. The contact angle follows from it by the Young–Dupré equation.", "method": "r²SCAN+rVV10 with PAW at 450 eV, in the DFT code. The learned potential PET-MAD searched for the face's reconstruction and the film's placing, and DFT relaxed the lowest that it found, with the ceramic's lower half held and the film's outer layers rigid. There is no dipole correction. Each material's crystal and surface energy, and an insulator's band edges, were calculated once beforehand, and aren't among this design's timed runs.", "check_against_measurements": {"summary": "No measurement of wetting was found for these crystals, so the values are unchecked. On insulating oxides and halides, the same method's changes were 0.73 J/m² off, against 0.84 for predicting none.", "properties": {}}, "work_of_adhesion_J_per_m2": 0.8, "work_to_part_J_per_m2": 2.18, "work_to_part_before_sides_relax_J_per_m2": 2.35, "work_to_part_by_PET_MAD_J_per_m2": 1.92, "given_back_as_sides_relax_J_per_m2": {"film": 0.12, "ceramic": 0.05}, "contact_angle_degrees": 0, "metal_surface_energy_J_per_m2": 0.4, "ceramic_surface_energy_mean_of_both_faces_J_per_m2": 2.36, "first_layer_above_highest_ceramic_atom_angstrom": 2.16, "first_layer_to_nearest_ceramic_atom": {"Ba–Si": {"least_angstrom": 3.16, "mean_angstrom": 3.42, "film_atoms": 7, "film_atoms_near_the_least": 5, "near_means_within_angstrom": 0.35}, "Ba–Ni": {"least_angstrom": 2.72, "mean_angstrom": 2.98, "film_atoms": 7, "film_atoms_near_the_least": 4, "near_means_within_angstrom": 0.35}}, "in_the_top_angstrom_of_a_cell_of_the_bare_face": "2 Si and 3 Ni", "area_angstrom2": 126.3, "film_principal_strains": [0.0427, -0.025], "angle_as_laid_between_film_shortest_in_plane_bond_and_face_shortest_repeat_degrees": 33.5, "k_mesh": [4, 2, 1], "crystals": ["Ni₂Si is indexed in Pnma, with a = 4.908 Å, b = 3.693 Å, c = 6.997 Å, as DFT relaxed it. It started from the Crystallography Open Database's entry 2310985, which PET-MAD relaxed first."], "structure_relaxed_by_PET_MAD": {"cell_angstrom": [[0.0, -7.386, 0.0], [17.093, -3.693, 0.0], [0.0, 0.0, 35.38]], "elements": ["Si", "Si", "Si", "Si", "Ni", "Ni", "Ni", "Ni", "Ni", "Ni", "Ni", "Ni", "Ni", "Ni", "Ni", "Ni", "Si", "Si", "Si", "Si", "Ni", "Ni", "Ni", "Ni", "Ni", "Ni", "Ni", "Ni", "Si", "Si", "Si", "Si", "Ni", "Ni", "Ni", "Ni", "Ni", "Ni", "Ni", "Ni", "Ni", "Ni", "Ni", "Ni", "Si", "Si", "Si", "Si", "Si", "Si", "Si", "Si", "Ni", "Ni", "Ni", "Ni", "Ni", "Ni", "Ni", "Ni", "Ni", "Ni", "Ni", "Ni", "Si", "Si", "Si", "Si", "Ni", "Ni", "Ni", "Ni", "Ni", "Ni", "Ni", "Ni", "Si", "Si", "Si", "Si", "Ni", "Ni", "Ni", "Ni", "Ni", "Ni", "Ni", "Ni", "Ni", "Ni", "Ni", "Ni", "Si", "Si", "Si", "Si", "Si", "Si", "Si", "Si", "Ni", "Ni", "Ni", "Ni", "Ni", "Ni", "Ni", "Ni", "Ni", "Ni", "Ni", "Ni", "Si", "Si", "Si", "Si", "Ni", "Ni", "Ni", "Ni", "Ni", "Ni", "Ni", "Ni", "Si", "Si", "Si", "Si", "Ni", "Ni", "Ni", "Ni", "Ni", "Ni", "Ni", "Ni", "Ni", "Ni", "Ni", "Ni", "Si", "Si", "Si", "Si", "Ba", "Ba", "Ba", "Ba", "Ba", "Ba", "Ba", "Ba", "Ba", "Ba", "Ba", "Ba", "Ba", "Ba", "Ba", "Ba", "Ba", "Ba", "Ba", "Ba", "Ba", "Ba", "Ba", "Ba", "Ba", "Ba", "Ba", "Ba"], "positions_angstrom": [[3.982, -6.465, 5.5], [3.982, -2.772, 5.5], [12.528, -6.465, 5.5], [12.528, -2.772, 5.5], [5.593, -4.619, 5.728], [5.593, -8.312, 5.728], [14.14, -4.619, 5.728], [14.14, -8.312, 5.728], [1.741, -6.465, 6.047], [1.741, -2.772, 6.047], [10.288, -6.465, 6.047], [10.288, -2.772, 6.047], [8.188, -4.619, 5.968], [8.188, -8.312, 5.968], [16.735, -4.619, 5.968], [16.735, -8.312, 5.968], [6.932, -6.465, 5.98], [6.932, -2.772, 5.98], [15.478, -6.465, 5.98], [15.478, -10.159, 5.98], [3.382, -4.618, 6.659], [3.382, -0.925, 6.659], [11.929, -4.618, 6.659], [11.929, -8.312, 6.659], [5.081, -6.464, 7.516], [5.081, -2.771, 7.516], [13.627, -6.464, 7.516], [13.627, -10.158, 7.516], [1.294, -4.617, 7.457], [1.294, -0.924, 7.457], [9.841, -4.617, 7.457], [9.841, -8.311, 7.457], [17.025, -10.157, 7.761], [17.025, -6.464, 7.761], [8.478, -6.464, 7.761], [8.478, -2.771, 7.761], [6.675, -4.617, 7.993], [6.675, -8.31, 7.993], [15.221, -4.617, 7.993], [15.221, -8.31, 7.993], [2.605, -6.464, 8.396], [2.605, -2.771, 8.396], [11.151, -6.464, 8.396], [11.151, -2.771, 8.396], [4.388, -4.617, 8.668], [4.388, -8.31, 8.668], [12.935, -4.617, 8.668], [12.935, -8.31, 8.668], [6.897, -6.463, 9.381], [6.897, -2.77, 9.381], [15.443, -6.463, 9.381], [15.443, -10.157, 9.381], [0.116, -4.617, 9.55], [0.116, -0.924, 9.55], [8.663, -4.617, 9.55], [8.663, -8.31, 9.55], [4.588, -6.463, 10.061], [4.588, -2.77, 10.061], [13.135, -6.463, 10.061], [13.135, -10.157, 10.061], [2.656, -4.617, 10.109], [2.656, -0.924, 10.109], [11.203, -4.617, 10.109], [11.203, -8.31, 10.109], [1.299, -6.463, 10.306], [1.299, -2.77, 10.306], [9.846, -6.463, 10.306], [9.846, -2.77, 10.306], [6.222, -4.616, 10.574], [6.222, -8.31, 10.574], [14.768, -4.616, 10.574], [14.768, -8.31, 10.574], [7.838, -6.462, 11.454], [7.848, -2.769, 11.456], [16.404, -6.463, 11.445], [16.404, -10.156, 11.453], [4.252, -4.619, 11.788], [4.252, -0.918, 11.788], [12.805, -4.615, 11.777], [12.805, -8.308, 11.778], [2.875, -6.462, 11.953], [2.902, -2.769, 11.97], [11.443, -6.463, 11.967], [11.438, -2.768, 11.939], [0.968, -4.606, 11.987], [0.968, -0.932, 11.987], [9.498, -4.624, 11.974], [9.498, -8.299, 11.974], [5.44, -6.462, 12.457], [5.471, -2.769, 12.446], [14.037, -6.462, 12.406], [14.016, -10.156, 12.419], [7.197, -4.613, 12.684], [7.196, -8.31, 12.683], [15.768, -4.614, 12.674], [15.77, -8.312, 12.673], [1.071, -6.462, 13.378], [1.136, -2.768, 13.408], [9.633, -6.462, 13.381], [9.645, -2.766, 13.358], [2.864, -4.639, 13.704], [2.865, -0.901, 13.703], [11.398, -4.59, 13.669], [11.396, -8.334, 13.672], [7.327, -6.463, 14.042], [7.374, -2.768, 14.054], [15.924, -6.462, 14.025], [15.863, -10.157, 14.059], [5.481, -4.62, 14.224], [5.481, -8.303, 14.226], [14.026, -4.607, 14.172], [14.031, -8.316, 14.17], [4.199, -6.461, 14.641], [4.099, -2.769, 14.478], [12.673, -6.462, 14.412], [12.716, -2.768, 14.532], [0.442, -4.608, 14.582], [0.445, -0.93, 14.583], [9.006, -4.608, 14.566], [9.002, -8.313, 14.572], [2.124, -6.464, 15.42], [2.079, -2.77, 15.507], [10.687, -6.457, 15.429], [10.662, -2.771, 15.426], [7.104, -4.608, 15.925], [7.09, -8.307, 15.937], [15.59, -4.612, 15.918], [15.589, -8.307, 15.928], [5.846, -6.45, 16.194], [5.794, -2.768, 15.967], [14.323, -6.459, 15.93], [14.31, -10.153, 16.16], [3.79, -4.552, 16.079], [3.789, -0.987, 16.076], [12.342, -4.612, 16.013], [12.356, -8.308, 16.008], [8.422, -6.462, 16.236], [8.406, -2.76, 16.404], [16.872, -6.46, 16.396], [16.949, -10.154, 16.244], [1.477, -4.657, 16.679], [1.478, -0.882, 16.685], [10.051, -4.632, 16.666], [10.085, -8.288, 16.655], [13.266, -13.855, 18.441], [16.188, -10.171, 18.873], [18.632, -13.858, 19.176], [20.716, -10.163, 18.567], [23.074, -13.897, 18.691], [25.568, -10.2, 18.966], [11.52, -10.165, 18.744], [11.097, -7.423, 22.702], [13.517, -11.159, 22.708], [15.875, -14.805, 22.712], [18.415, -11.09, 22.798], [20.885, -14.857, 22.777], [23.21, -11.144, 22.709], [25.71, -14.793, 22.676], [13.499, -14.81, 26.338], [15.941, -11.116, 26.338], [18.383, -14.81, 26.338], [20.825, -11.116, 26.338], [23.267, -14.81, 26.338], [25.708, -11.116, 26.338], [11.057, -11.116, 26.338], [11.057, -7.423, 29.88], [13.499, -11.116, 29.88], [15.941, -14.81, 29.88], [18.383, -11.116, 29.88], [20.825, -14.81, 29.88], [23.267, -11.116, 29.88], [25.708, -14.81, 29.88]]}, "structure_relaxed_by_DFT": {"cell_angstrom": [[0.0, -7.386, 0.0], [17.093, -3.693, 0.0], [0.0, 0.0, 35.38]], "elements": ["Si", "Si", "Si", "Si", "Ni", "Ni", "Ni", "Ni", "Ni", "Ni", "Ni", "Ni", "Ni", "Ni", "Ni", "Ni", "Si", "Si", "Si", "Si", "Ni", "Ni", "Ni", "Ni", "Ni", "Ni", "Ni", "Ni", "Si", "Si", "Si", "Si", "Ni", "Ni", "Ni", "Ni", "Ni", "Ni", "Ni", "Ni", "Ni", "Ni", "Ni", "Ni", "Si", "Si", "Si", "Si", "Si", "Si", "Si", "Si", "Ni", "Ni", "Ni", "Ni", "Ni", "Ni", "Ni", "Ni", "Ni", "Ni", "Ni", "Ni", "Si", "Si", "Si", "Si", "Ni", "Ni", "Ni", "Ni", "Ni", "Ni", "Ni", "Ni", "Si", "Si", "Si", "Si", "Ni", "Ni", "Ni", "Ni", "Ni", "Ni", "Ni", "Ni", "Ni", "Ni", "Ni", "Ni", "Si", "Si", "Si", "Si", "Si", "Si", "Si", "Si", "Ni", "Ni", "Ni", "Ni", "Ni", "Ni", "Ni", "Ni", "Ni", "Ni", "Ni", "Ni", "Si", "Si", "Si", "Si", "Ni", "Ni", "Ni", "Ni", "Ni", "Ni", "Ni", "Ni", "Si", "Si", "Si", "Si", "Ni", "Ni", "Ni", "Ni", "Ni", "Ni", "Ni", "Ni", "Ni", "Ni", "Ni", "Ni", "Si", "Si", "Si", "Si", "Ba", "Ba", "Ba", "Ba", "Ba", "Ba", "Ba", "Ba", "Ba", "Ba", "Ba", "Ba", "Ba", "Ba", "Ba", "Ba", "Ba", "Ba", "Ba", "Ba", "Ba", "Ba", "Ba", "Ba", "Ba", "Ba", "Ba", "Ba"], "positions_angstrom": [[3.982, -6.465, 5.5], [3.982, -2.772, 5.5], [12.528, -6.465, 5.5], [12.528, -2.772, 5.5], [5.593, -4.619, 5.728], [5.593, -8.312, 5.728], [14.14, -4.619, 5.728], [14.14, -8.312, 5.728], [1.741, -6.465, 6.047], [1.741, -2.772, 6.047], [10.288, -6.465, 6.047], [10.288, -2.772, 6.047], [8.188, -4.619, 5.968], [8.188, -8.312, 5.968], [16.735, -4.619, 5.968], [16.735, -8.312, 5.968], [6.932, -6.465, 5.98], [6.932, -2.772, 5.98], [15.478, -6.465, 5.98], [15.478, -10.159, 5.98], [3.382, -4.618, 6.659], [3.382, -0.925, 6.659], [11.929, -4.618, 6.659], [11.929, -8.312, 6.659], [5.081, -6.464, 7.516], [5.081, -2.771, 7.516], [13.627, -6.464, 7.516], [13.627, -10.158, 7.516], [1.294, -4.617, 7.457], [1.294, -0.924, 7.457], [9.841, -4.617, 7.457], [9.841, -8.311, 7.457], [17.025, -10.157, 7.761], [17.025, -6.464, 7.761], [8.478, -6.464, 7.761], [8.478, -2.771, 7.761], [6.675, -4.617, 7.993], [6.675, -8.31, 7.993], [15.221, -4.617, 7.993], [15.221, -8.31, 7.993], [2.605, -6.464, 8.396], [2.605, -2.771, 8.396], [11.151, -6.464, 8.396], [11.151, -2.771, 8.396], [4.388, -4.617, 8.668], [4.388, -8.31, 8.668], [12.935, -4.617, 8.668], [12.935, -8.31, 8.668], [6.897, -6.463, 9.381], [6.897, -2.77, 9.381], [15.443, -6.463, 9.381], [15.443, -10.157, 9.381], [0.116, -4.617, 9.55], [0.116, -0.924, 9.55], [8.663, -4.617, 9.55], [8.663, -8.31, 9.55], [4.588, -6.463, 10.061], [4.588, -2.77, 10.061], [13.135, -6.463, 10.061], [13.135, -10.157, 10.061], [2.656, -4.617, 10.109], [2.656, -0.924, 10.109], [11.203, -4.617, 10.109], [11.203, -8.31, 10.109], [1.299, -6.463, 10.306], [1.299, -2.77, 10.306], [9.846, -6.463, 10.306], [9.846, -2.77, 10.306], [6.222, -4.616, 10.574], [6.222, -8.31, 10.574], [14.768, -4.616, 10.574], [14.768, -8.31, 10.574], [7.834, -6.467, 11.438], [7.845, -2.774, 11.445], [16.39, -6.467, 11.429], [16.388, -10.161, 11.446], [4.253, -4.626, 11.74], [4.251, -0.923, 11.736], [12.799, -4.62, 11.737], [12.798, -8.315, 11.737], [2.878, -6.468, 11.934], [2.898, -2.776, 11.944], [11.438, -6.468, 11.943], [11.432, -2.775, 11.937], [0.943, -4.615, 11.979], [0.944, -0.934, 11.98], [9.486, -4.63, 11.982], [9.486, -8.305, 11.983], [5.414, -6.47, 12.479], [5.445, -2.773, 12.461], [13.991, -6.469, 12.442], [13.978, -10.161, 12.462], [7.185, -4.62, 12.655], [7.185, -8.317, 12.657], [15.742, -4.62, 12.65], [15.743, -8.317, 12.65], [1.119, -6.469, 13.363], [1.16, -2.777, 13.379], [9.694, -6.47, 13.39], [9.675, -2.776, 13.359], [2.899, -4.642, 13.656], [2.902, -0.915, 13.652], [11.443, -4.614, 13.651], [11.442, -8.329, 13.652], [7.394, -6.467, 13.996], [7.411, -2.778, 14.032], [15.966, -6.468, 13.984], [15.92, -10.164, 14.033], [5.538, -4.629, 14.218], [5.544, -8.312, 14.224], [14.082, -4.622, 14.198], [14.089, -8.32, 14.203], [4.226, -6.472, 14.604], [4.154, -2.779, 14.475], [12.715, -6.472, 14.486], [12.76, -2.779, 14.555], [0.459, -4.617, 14.538], [0.464, -0.938, 14.537], [9.021, -4.616, 14.549], [9.015, -8.325, 14.551], [2.152, -6.48, 15.368], [2.105, -2.782, 15.416], [10.687, -6.476, 15.414], [10.682, -2.787, 15.374], [7.125, -4.622, 15.936], [7.116, -8.327, 15.956], [15.648, -4.622, 15.935], [15.649, -8.324, 15.954], [5.863, -6.47, 16.122], [5.825, -2.783, 15.969], [14.398, -6.473, 15.939], [14.367, -10.167, 16.141], [3.801, -4.565, 16.02], [3.798, -1.002, 16.015], [12.353, -4.616, 15.997], [12.359, -8.339, 15.992], [8.426, -6.475, 16.234], [8.437, -2.778, 16.38], [16.931, -6.471, 16.36], [17.001, -10.166, 16.238], [1.521, -4.657, 16.602], [1.514, -0.918, 16.612], [10.082, -4.634, 16.62], [10.099, -8.328, 16.612], [13.26, -13.891, 18.407], [16.191, -10.223, 18.918], [18.563, -13.885, 19.167], [20.765, -10.195, 18.48], [23.112, -13.934, 18.729], [25.708, -10.236, 19.007], [11.54, -10.189, 18.771], [11.118, -7.368, 22.718], [13.534, -11.107, 22.723], [15.882, -14.759, 22.724], [18.441, -11.019, 22.77], [20.878, -14.786, 22.772], [23.214, -11.076, 22.695], [25.731, -14.746, 22.688], [13.5, -14.8, 26.326], [15.942, -11.107, 26.326], [18.384, -14.8, 26.326], [20.826, -11.107, 26.326], [23.268, -14.8, 26.326], [25.71, -11.107, 26.326], [11.058, -11.107, 26.326], [11.058, -7.414, 29.868], [13.5, -11.107, 29.868], [15.942, -14.8, 29.868], [18.384, -11.107, 29.868], [20.826, -14.8, 29.868], [23.268, -11.107, 29.868], [25.71, -14.8, 29.868]]}, "work_of_adhesion_is_capped": "The calculated work to part is larger than the metal's own work of cohesion, so the work of adhesion is the latter. The work to part is the interface's, and a margin of under about 0.1 J/m² doesn't settle which would break first.", "run_times": ["search of a film's placings with PET-MAD (172 atoms): 252 s on 16 vCPUs (AMD EPYC).", "r²SCAN+rVV10 relaxation of a slab (172 atoms): 258 s on 60 vCPUs (AMD EPYC).", "r²SCAN+rVV10 relaxation of a slab, 4 runs (28 to 144 atoms): 34 to 557 s each on 16 vCPUs (AMD EPYC, Intel Xeon)."]}